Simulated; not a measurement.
{"formula": "La4SnGeN", "space_group": "Cmcm", "property": "electric field gradients and quadrupole couplings", "method": {"name": "r²SCAN", "program": "dft", "known_error": "In our tests on 74 crystals, none a known magnet or with a U, 83 quadrupole couplings lay typically 10% from the measured ones, but small ones can be far off, and in four salts with nearly degenerate d orbitals Fe's Mössbauer splittings were mostly 1.6 to 3 times too large."}, "notes": ["The gradients are for atoms at rest. Vzz is the tensor's principal value of largest size. A coupling is the size of eQVzz/h, for the isotope's tabulated quadrupole moment Q (Stone, IAEA, INDC(NDS)-0833, 2021). A site's number counts its element's sites in the structure's order.", "Spin–orbit coupling is left out, which can move the gradients at and beside Sn. In our tests it moved some heavy elements' by next to nothing, and Bi's in Bi₂Se₃ by over half.", "The gradients are those of the magnetic state, whose order, uneven filling of the orbitals or slight distortion can give a site a gradient or an asymmetry that the structure's symmetry forbids. Where it makes a site's atoms differ, the largest is given. An NQR line leaves out the hyperfine field of that order, which would split it."], "caution": "Some of these results are doubtful; see the notes after them.", "values": {"sites": {"La1": {"Vzz_1e21_V_per_m2": 3.84, "asymmetry": 0.7, "isotope": "139La", "quadrupole_coupling_size_MHz": 19.1, "highest_NQR_line_MHz": 3.88}, "La2": {"Vzz_1e21_V_per_m2": -15.5, "asymmetry": 0.25, "isotope": "139La", "quadrupole_coupling_size_MHz": 77.4, "highest_NQR_line_MHz": 16.5}, "La3": {"Vzz_1e21_V_per_m2": -28.4, "asymmetry": 0.28, "isotope": "139La", "quadrupole_coupling_size_MHz": 142, "highest_NQR_line_MHz": 30.1}, "Sn": {"Vzz_1e21_V_per_m2": -5.49, "asymmetry": 0.54}, "Ge": {"Vzz_1e21_V_per_m2": -5.52, "asymmetry": 0.51, "isotope": "73Ge", "quadrupole_coupling_size_MHz": 26.1, "highest_NQR_line_MHz": 4.26}, "N": {"Vzz_1e21_V_per_m2": 3.17, "asymmetry": 0.0, "Vzz_axis": "along b (towards a neighbouring La)", "isotope": "14N", "quadrupole_coupling_size_MHz": 1.57, "highest_NQR_line_MHz": 1.18}}}, "structure": {"cell": {"a": 6.922, "b": 17.011, "c": 6.948}, "sites": [["La", "4c", 0, 0.0661, 0.25], ["La", "4c", 0, 0.4157, 0.25], ["La", "8d", 0.25, 0.25, 0], ["Sn", "4c", 0, 0.6096, 0.25], ["Ge", "4c", 0, 0.8855, 0.25], ["N", "4c", 0, 0.2722, 0.25]], "relaxed_in": "r²SCAN", "starting_structure": "a calculated one from the Alexandria database"}, "ground_state": {"method": "r²SCAN", "program": "dft", "energy_above_hull_meV_per_atom": 66, "magnetic_order": "ferromagnetic", "kind_of_order_is_decided_in_this_method": false}, "notes_on_the_results": {"notes": ["By Löwdin's projections, N's p orbital along the axis of Vzz holds 1.31 electrons, and the two across it 1.39 each on average. These counts move charge from anions to cations, so they compare only between sites with like neighbours, and to about 0.03 electron. In our tests an imbalance of under 0.2 electron followed the gradient poorly.", "At La1, La2, La3, Sn and Ge, a coarser mesh of k-points may change the gradient by up to a quarter, or by 0.04 × 10²¹ V/m² where it is small.", "The remaining notes are on the crystal's structure and ground state.", "The magnetic order is undecided, since a rougher run with opposed spins, which are slight within the atomic spheres, ended near or below parallel spins and wasn't followed up. DFT often gives a metal weak moments that the real one lacks, so this one's may not be real."]}, "run_times": {"this_property": ["r²SCAN single point with electric field gradients, 2 runs (14 atoms, spin-polarised): 27 s (200 k-points) and 82 s (480 k-points) on 16 vCPUs (AMD EPYC).", "r²SCAN single point (14 atoms, 200 k-points, spin-polarised): 54 s on 16 vCPUs (AMD EPYC).", "Together these used 43 vCPU-minutes."]}}